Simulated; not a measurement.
{"formula": "CaScAu2Ga2", "space_group": "P-3m1", "property": "relaxed structure and formation energy", "method": {"name": "r²SCAN", "program": "our DFT code", "known_error": "On alloys and other crystals with few anions or none in our tests, it missed measured formation enthalpies by 0.05 eV per atom and volumes by 1.5% on average. Its competing phases and elements may have used any of our builds. Put on one zero, their energies agreed within 0.13 meV per atom in nine of ten, but about one magnetic run in fifty ended in another state."}, "notes": ["A learned potential took the relaxation's first steps, and DFT finished it. No distortion of lower symmetry was looked for, except any that an order of spins or orbitals brings, so the crystal may be unstable against one.", "The values with spin–orbit coupling rest on a further run, with no atom moved. All the others leave it out. In our tests on six compounds, our DFT code and VASP differed by 0.01 eV per atom on average in the coupling's effect on the formation energy.", "The hull is built from a list of measured and predicted phases of these elements, in the same method. Most of those were relaxed by a learned potential and then loosely by DFT, which in a few left the potential's cell as it was.", "In our tests the cohesive energies of 22 transition metals missed by 0.4 eV per atom on average, and a compound carries its elements' errors in proportion.", "The states at the Fermi level are averaged over about 0.1 eV.", "The formation energy is relative to fcc Ca, hcp Sc (ferromagnetic in r²SCAN, unlike the real metal; the moments lower that metal by about 40 meV per Sc atom), fcc Au and α-Ga.", "Our list of phases has no other structure of this formula, so none was compared."], "values": {"formation_energy_eV_per_atom": -0.807, "energy_above_hull_meV_per_atom": 0, "cohesive_energy_eV_per_atom": 3.91, "band_gap_eV": 0.0, "states_at_fermi_level_per_eV_per_atom": 0.37, "unenhanced_sommerfeld_coefficient_mJ_per_K2_per_mol_of_atoms": 0.88, "density_g_per_cm3": 8.48, "volume_Å3_per_atom": 20.18, "magnetic_order": "none", "formation_energy_with_spin_orbit_eV_per_atom": -0.831, "band_gap_with_spin_orbit_eV": 0.0, "states_at_fermi_level_with_spin_orbit_per_eV_per_atom": 0.38, "dimensions_of_bonding": 3, "is_polar": false, "nearest_neighbours_Å": {"Au–Ga": 2.58, "Sc–Au": 2.96, "Ca–Ga": 3.29}, "neighbours": {"Ca": "6 Ga at 3.29 Å, 6 Au at 3.30 Å and 2 Sc at 3.50 Å", "Sc": "6 Au at 2.96 Å, 6 Ga at 2.97 Å and 2 Ca at 3.50 Å", "Au": "4 Ga (3 at 2.58 and 1 at 2.91 Å), 3 Sc at 2.96 Å and 3 Ca at 3.30 Å", "Ga": "4 Au (3 at 2.58 and 1 at 2.91 Å), 3 Sc at 2.97 Å and 3 Ca at 3.29 Å"}, "shortest_distances_of_other_pairs_Å": {"Au–Au": 3.87, "Ga–Ga": 3.9}, "lowest_mixture_of_other_formulas": [{"formula": "ScAuGa", "space_group": "Imm2", "share_of_atoms": 0.5, "formation_energy_eV_per_atom": -0.805, "structure_is_by_analogy": true}, {"formula": "CaAuGa", "space_group": "Imm2", "share_of_atoms": 0.5, "formation_energy_eV_per_atom": -0.776, "structure_is_by_analogy": true}], "energy_above_that_mixture_meV_per_atom": -16}, "structure": {"cell": {"a": 4.47, "c": 6.997}, "sites": [["Ca", "1a", 0, 0, 0], ["Sc", "1b", 0, 0, 0.5], ["Au", "2d", "1/3", "2/3", 0.2937], ["Ga", "2d", "1/3", "2/3", 0.7094]], "relaxed_in": "r²SCAN", "before_relaxation": {"source": "a calculated one from the Alexandria database", "space_group": "P-3m1", "cell": {"a": 4.514, "c": 6.991}, "sites": [["Ca", "1a", 0, 0, 0], ["Sc", "1b", 0, 0, 0.5], ["Au", "2d", "1/3", "2/3", 0.2915], ["Ga", "2d", "1/3", "2/3", 0.7116]]}}, "notes_on_the_results": {"notes": ["The CaAuGa in the mixture lies 7 meV per atom below a measured form, which is in space group Pnma (COD 1510615).", "The relaxed crystal is itself among the listed phases, one from Alexandria.", "No lower state came from starting with parallel or opposed spins."]}, "run_times": {"relaxation_and_ground_state": ["The learned potential PET-MAD, first guess at the structure, which DFT may not use (6 atoms): 16 s on 4 vCPUs (AMD EPYC).", "Our DFT code, r²SCAN single point, 9 runs: from 6 s (6 atoms, 320 k-points, light settings) to 23 s (12 atoms, 192 k-points, spin-polarised, light settings) on 4 vCPUs (AMD EPYC), summing to 94 s.", "Our DFT code, r²SCAN single point, 2 runs (12 atoms, spin-polarised, light settings): 12 s (160 k-points) and 15 s (256 k-points) on 16 vCPUs (AMD EPYC).", "Our DFT code, r²SCAN relaxation (6 atoms, 450 k-points, 6 steps): 25 s on 4 vCPUs (AMD EPYC).", "Our DFT code, r²SCAN single point with band energies (6 atoms, 450 k-points, bands at 254 k-points): 20 s on 4 vCPUs (AMD EPYC).", "Our DFT code, r²SCAN single point with density of states (6 atoms, 240 k-points, 1,920-point k-mesh for the density of states): 11 s on 4 vCPUs (AMD EPYC).", "Our DFT code, r²SCAN+SOC single point with density of states (6 atoms, 240 k-points, 1,920-point k-mesh for the density of states): 16 s on 16 vCPUs (AMD EPYC).", "Together these used 23 vCPU-minutes."]}}